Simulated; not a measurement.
{"formula": "C3H3O3N3", "space_group": "C2/c", "property": "orbital make-up of the electronic states", "method": {"name": "r²SCAN+rVV10, with Löwdin's projections of the states", "program": "our DFT code", "known_error": "In our tests on 61 crystals, our DFT code and VASP agreed within 0.05 eV on a centre and 1 point on a share nine times in ten, but another choice of orbitals often changes a share by 10 to 60% of itself, and typically moves a centre by 0.1 eV, or by 0.3 for an early metal's d and 0.7 for a metal's p."}, "notes": ["Our DFT code projects the states on free atoms' orbitals, made orthogonal by Löwdin's method, and our own script averages over energy, so counts and shares are approximate.", "A shell's centre is the mean energy of the middle 80% of its filled states, over all its element's atoms, and its marks are the means around their 10% and 90% points. Its count includes its share of the bonds, so a formally empty shell has one too.", "Energies are from the valence-band top, and states are counted down to −12 eV. A shell may have gaps between its marks, so its centre is a mean and needn't be a level. Weight in a distant band can pull a mark far out, and the centre too.", "The shares of the highest filled and the lowest empty state are means over any states that are degenerate with them. Those within 0.3 eV can differ, since a flatter band nearby can outweigh that state.", "The rest of the states lies in shells that aren't named, such as most elements' outer s, or in no orbital, as between the atoms.", "The remaining notes are on the crystal's structure and ground state.", "In a crystal of molecules, the gap in r²SCAN+rVV10 was typically 35 to 45% narrower than by G₀W₀ in our tests."], "caution": "Some of these results are doubtful; see the notes after them.", "values": {"filled_shells": {"C 2p": {"electrons_per_atom": 1.8, "centre_eV": -6.43, "lower_mark_eV": -10.7, "upper_mark_eV": -3.8}, "H 1s": {"electrons_per_atom": 0.5, "centre_eV": -7.54, "lower_mark_eV": -10.1, "upper_mark_eV": -5.1}, "O 2p": {"electrons_per_atom": 4.7, "centre_eV": -2.44, "lower_mark_eV": -6.1, "upper_mark_eV": -0.3}, "N 2p": {"electrons_per_atom": 4.0, "centre_eV": -5.57, "lower_mark_eV": -10.9, "upper_mark_eV": -0.6}}, "shares_within_0.3_eV_of_the_valence_band_top_percent": {"O 2p": 84, "N 2p": 13, "the rest": 2}, "shares_within_0.3_eV_of_the_conduction_band_bottom_percent": {"C 2p": 55, "O 2p": 24, "N 2p": 14, "the rest": 6}, "shares_of_the_highest_filled_state_percent": {"O 2p": 84, "N 2p": 14, "the rest": 1}, "shares_of_the_lowest_empty_state_percent": {"C 2p": 55, "O 2p": 25, "N 2p": 13, "the rest": 7}}, "structure": {"cell": {"a": 7.588, "b": 6.718, "c": 8.958, "beta": 89.24}, "sites": [["C", "4e", 0, 0.0841, 0.25], ["C", "8f", 0.1001, 0.397, 0.3545], ["H", "4e", 0, 0.6438, 0.25], ["H", "8f", 0.17, 0.1178, 0.4273], ["O", "4e", 0, 0.9026, 0.25], ["O", "8f", 0.1878, 0.4903, 0.4445], ["N", "4e", 0, 0.4913, 0.25], ["N", "8f", 0.095, 0.1934, 0.3501]], "relaxed_in": "r²SCAN+rVV10", "starting_structure": "a measured one from the Crystallography Open Database"}, "ground_state": {"method": "r²SCAN+rVV10", "program": "our DFT code", "energy_above_hull_meV_per_atom": 0, "magnetic_order": "none"}, "notes_on_the_results": {"notes": ["What a shell has below the lowest energy that is counted, as in the 2s bands of N, O and F, is left out, so its count can be short. That limit may run through a band here, so the marks and centres of C 2p, H 1s and N 2p may depend on it.", "The remaining notes are on the crystal's structure and ground state.", "Its volume ends 6% smaller than in the measured structure from which it began. The calculation leaves out thermal and zero-point expansion."]}, "run_times": {"this_property": ["Our DFT code, r²SCAN+rVV10 single point with density of states (24 atoms, 75 k-points, 847-point k-mesh for the density of states): 26 s on 16 vCPUs (AMD EPYC)."]}}